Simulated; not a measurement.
{"formula": "Bi2ZnB2O7", "space_group": "Pba2", "property": "relaxed structure and ground state", "method": {"name": "revPBE+D3", "program": "dft", "in_general": "The crystal is relaxed with density functional theory in a plane-wave PAW code, using revPBE+D3, with spin. That is revPBE, a GGA functional, with the D3(BJ) correction for dispersion forces. DFT starts from a learned potential's guess (PET-MAD or PET-OMat) where that lies near the starting structure, and from the starting structure too where the guess goes far. A few collinear magnetic orders are tried wherever a moment survives, and the relaxation keeps the starting symmetry unless such an order lowers it. All this is at 0 K, for perfectly ordered crystals, without zero-point energy, spin–orbit coupling or a Hubbard U.", "caveats": ["Spin–orbit coupling, which is left out, may narrow this gap. In our tests on 266 insulators with bismuth, pooled over methods from PBE and r²SCAN to hybrids and G₀W₀, it took 0.45 eV off the gap in the median, and up to 1.7."]}, "structure": {"cell": {"a": 10.87, "b": 10.991, "c": 4.924}, "sites": [["Bi", "4c", 0.0133, 0.1857, 0], ["Bi", "4c", 0.1786, 0.5286, -0.0032], ["Zn", "4c", 0.241, 0.257, 0.5106], ["B", "4c", 0.0139, 0.6278, 0.4534], ["B", "4c", 0.1161, 0.978, 0.5011], ["O", "2a", 0, 0, 0.6256], ["O", "2b", 0, 0.5, 0.3604], ["O", "4c", 0.0194, 0.64, 0.7499], ["O", "4c", 0.0881, 0.2988, 0.3286], ["O", "4c", 0.1286, 0.6742, 0.3104], ["O", "4c", 0.1348, 0.0166, 0.2422], ["O", "4c", 0.1971, 0.9137, 0.6556], ["O", "4c", 0.2, 0.1725, 0.8444]], "relaxed_in": "revPBE+D3", "starting_structure": "a measured one from the Crystallography Open Database", "before_relaxation": {"space_group": "Pba2", "cell": {"a": 10.823, "b": 11.016, "c": 4.884}, "sites": [["Bi", "4c", 0.0155, 0.1881, 0], ["Bi", "4c", 0.1813, 0.5331, 0.002], ["Zn", "4c", 0.2403, 0.2593, 0.5101], ["B", "4c", 0.0143, 0.626, 0.4534], ["B", "4c", 0.1162, 0.9792, 0.4934], ["O", "2a", 0, 0, 0.6204], ["O", "2b", 0, 0.5, 0.3654], ["O", "4c", 0.0214, 0.6423, 0.7556], ["O", "4c", 0.0863, 0.3003, 0.3263], ["O", "4c", 0.1303, 0.672, 0.3135], ["O", "4c", 0.1362, 0.0229, 0.2442], ["O", "4c", 0.1957, 0.912, 0.6478], ["O", "4c", 0.1997, 0.1749, 0.8457]]}}, "values": {"volume_Å3_per_atom": 12.26, "density_g_per_cm3": 6.97, "formation_energy_eV_per_atom": -1.749, "band_gap_eV": 2.59, "least_direct_gap_eV": 2.75, "magnetic_order": "none"}, "measured": ["Measured at an unlisted temperature: a = 10.823 Å, b = 11.016 Å and c = 4.884 Å (Li et al., Crystal Growth & Design, 2009; COD 4509555). The relaxed volume is 1.0% larger. In the measured cell, the relaxed fractional coordinates put every atom within 0.08 Å of its measured place."], "notes_on_the_results": {"notes": ["Relaxed Bi₂ZnB₂O₇: space group Pba2, 48 atoms in the primitive cell, 12.26 Å³ per atom, 6.97 g/cm³", "Neighbours: Bi1 has 8 O at 2.17 to 3.05 Å [2 more O at 3.62 to 3.70 Å]. Bi2 has 6 O at 2.19 to 2.66 Å [2 more O at 3.09 to 3.17 Å]. Zn has 4 O (2 at 1.94, 1 at 1.95 and 1 at 1.98 Å) [ZnO₄ tetrahedron, angles 101 to 120°]. B1 has 4 O at 1.47 to 1.52 Å. B2 has 3 O (2 at 1.36 and 1 at 1.42 Å). O1 and O2 have 2 B at 1.42 to 1.49 Å (129 to 144° apart) and 2 Bi at 2.66 to 2.75 Å. O3 has 1 B at 1.47 Å and 2 Bi at 2.31 and 2.44 Å. O4 has 1 B at 1.50 Å, 1 Zn at 1.94 Å (B–O–Zn 125°) and 1 Bi at 2.20 Å. O5 has 1 B at 1.52 Å, 1 Zn at 1.95 Å (B–O–Zn 121°) and 2 Bi at 2.29 and 2.66 Å. O6 has 1 B at 1.36 Å and 3 Bi (1 at 2.37, 1 at 2.57 and 1 at 2.99 Å). O7 has 1 B at 1.36 Å, 1 Zn at 1.98 Å (B–O–Zn 118°) and 1 Bi at 2.50 Å. O8 has 1 Zn at 1.94 Å and 2 Bi at 2.17 and 2.19 Å. The shortest Bi–B distance is 3.05 Å, Bi–Zn 3.54 Å and Bi–Bi 3.77 Å.", "Formation energy: −1.749 eV per atom, from rhombohedral Bi (space group R-3m), hcp Zn (space group P6_3/mmc), α-rhombohedral B (space group R-3m) and O₂ molecules.", "Magnetism: no moments survive from a start with parallel spins.", "Band gap (revPBE+D3): 2.59 eV, indirect, from a point near k = (0.17, 0, 0) to the zone-boundary point k = (0, 0, 0.5). The least direct gap is 2.75 eV, at the zone-boundary point k = (0, 0, 0.5). Spin–orbit coupling, which is left out, may narrow this gap. In our tests on 266 insulators with bismuth, pooled over methods from PBE and r²SCAN to hybrids and G₀W₀, it took 0.45 eV off the gap in the median, and up to 1.7. Here k is in the reciprocal axes of the conventional cell."]}, "run_times": {"this_calculation": ["The learned potential PET-MAD, first guess at the structure, which DFT may not use (48 atoms): 22 s on 4 vCPUs (AMD EPYC).", "revPBE+D3 single point (48 atoms, 16 k-points, spin-polarised): 1.7 min on 4 vCPUs (AMD EPYC).", "revPBE+D3 single point (48 atoms, 72 k-points): 35 s on 16 vCPUs (AMD EPYC).", "revPBE+D3 relaxation (48 atoms, 16 k-points, 12 steps): 4.3 min on 16 vCPUs (Intel Xeon).", "revPBE+D3 single point with band energies, 2 runs (48 atoms, 24 k-points): 27 s (bands at 17 k-points) and 2.4 min (bands at 54 k-points) on 16 vCPUs.", "revPBE+D3 single point with band energies (48 atoms, 24 k-points, bands at 7 k-points): 64 s on 4 vCPUs (AMD EPYC).", "s-dftd3, D3 dispersion energies at several volumes (48 atoms): 1 s on 4 vCPUs (AMD EPYC).", "Together these used 2.3 vCPU-hours."]}}